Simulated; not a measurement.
{"formula": "HfVB4", "space_group": "Immm", "property": "Bader charges", "method": {"name": "r²SCAN, with Bader's analysis of the density", "program": "our DFT code", "known_error": "In our tests on over 100 crystals, our DFT code's and VASP's mean charges of an element differed by 0.01 e in the median, and by about 0.3 e at most, in perchlorates, where our DFT code's match a calculation with all the electrons."}, "notes": ["A Bader charge is not an oxidation state: in a salt it's usually smaller, and in an alloy it also counts how the atoms share the space.", "Our own script averages the atoms' charges, and gives any maximum of the density on a bond between two like atoms of a non-metal or metalloid to those atoms.", "Electrons between the atoms, as in an electride, count as an atom's unless the density has a maximum there.", "The values leave out spin–orbit coupling.", "The remaining notes are on the crystal's structure and ground state.", "r²SCAN can give a metal moments that are too large, or that the real one lacks, and can choose the wrong order."], "values": {"mean_charges_e": {"Hf": 1.73, "V": 1.26, "B": -0.75}, "mean_basin_volumes_Å3": {"Hf": 10.7, "V": 9.1, "B": 8.5}}, "structure": {"cell": {"a": 3.069, "b": 5.288, "c": 6.627}, "sites": [["Hf", "2a", 0, 0, 0], ["V", "2c", 0.5, 0.5, 0], ["B", "8l", 0, 0.334, 0.2478]], "relaxed_in": "r²SCAN", "starting_structure": "a calculated one from the Open Quantum Materials Database"}, "ground_state": {"method": "r²SCAN", "program": "our DFT code", "energy_above_hull_meV_per_atom": 77, "magnetic_order": "ferromagnetic"}, "notes_on_the_results": {"notes": ["The remaining notes are on the crystal's structure and ground state.", "Another structure of this formula, one built by analogy with a form of HfTaB₄, in space group P6/mmm, lies 36 meV per atom below the crystal."]}, "run_times": {"this_property": ["Our DFT code, r²SCAN single point with Bader charges (6 atoms, 2,048 k-points, spin-polarised): 19 s on 16 vCPUs (Intel Xeon)."]}}